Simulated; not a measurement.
{"series": "CH2NCH* → CHNCH* + H*, on the clean faces of conductors", "what_changes": "the face", "about": "These values are gathered from the members' own records, and the series may have further members that aren't given here. A pair of members is compared in the methods that have both. The methods disagree on it if two put it in opposite orders, each by more than any stated margin, and it's otherwise too close to tell if one is within that margin. Signs are counted likewise. A percentage is null where the mean size is within the margin. Agreement between methods doesn't show that they're right.", "quantities": [{"quantity": "the reaction's energy, in eV", "methods_and_checks": ["Plane-wave PAW DFT. rev-vdW-DF2 made the structures and vibrations, from starts that learned potentials proposed, and r²SCAN+rVV10, optB88-vdW and RPBE are single points on those structures. optB88-vdW is close kin to rev-vdW-DF2, so their agreement shows little, and RPBE has no dispersion, so it binds large fragments too weakly. A star marks what is adsorbed. Each fragment is alone in its cell on a clean face, where a film that grows is crowded and rough. Energies are electronic, with no zero-point energy unless they say so. Against 9 binding energies of H, O and small molecules on Ru, Rh and Ir, derived from measurements, the mean absolute error was 0.33 eV (29% of the mean size) in rev-vdW-DF2, 0.49 (43%) in r²SCAN+rVV10, 0.33 (29%) in optB88-vdW and 0.29 (25%) in RPBE. In rev-vdW-DF2, all of them were too strong. RPBE's error is mostly that of NH₃ and two alkanes, which it binds too weakly or not at all. In rev-vdW-DF2, 7 differences between them of over 0.2 eV (0.61 on average) were 25% off, and 100% had the right sign. So rev-vdW-DF2 missed our pass mark (0.2 eV and 25%, with differences under 50% off and 85% right in sign). Trends between faces are barely tested. No measured case had a halogen, a precursor or a large ligand, or was on Mo or a compound."], "members": [{"member": "CoAl(110)", "rev-vdW-DF2": 0.07, "r²SCAN+rVV10": 0.03, "optB88-vdW": 0.09, "RPBE": 0.23}, {"member": "CoSi₂(111)", "rev-vdW-DF2": 0.1, "r²SCAN+rVV10": 0.1, "optB88-vdW": 0.11, "RPBE": 0.03}, {"member": "Ir(111)", "rev-vdW-DF2": 0.29, "r²SCAN+rVV10": 0.22, "optB88-vdW": 0.29, "RPBE": 0.34}, {"member": "IrAl(110)", "rev-vdW-DF2": -0.34, "r²SCAN+rVV10": -0.51, "optB88-vdW": -0.27, "RPBE": -0.34}, {"member": "Pt(111)", "rev-vdW-DF2": 0.13, "r²SCAN+rVV10": 0.04, "optB88-vdW": 0.18, "RPBE": 0.18}, {"member": "tetragonal MoSi₂(112)", "note": "CHNCH* moves distant atoms of the slab by up to 0.46 Å, so its energy may include a change of the face itself.", "rev-vdW-DF2": 0.38, "r²SCAN+rVV10": 0.32, "optB88-vdW": 0.39, "RPBE": 0.52}], "agreement": {"margin": 0.05, "all methods but RPBE": {"on_each_member's_sign": {"agree": 4, "disagree": 0, "too_close_to_tell": 2}, "on_each_pair's_order": {"agree": 12, "disagree": 1, "too_close_to_tell": 2}}, "all methods": {"on_each_member's_sign": {"agree": 3, "disagree": 0, "too_close_to_tell": 3}, "on_each_pair's_order": {"agree": 12, "disagree": 2, "too_close_to_tell": 1}}, "r²SCAN+rVV10 against rev-vdW-DF2": {"on_each_member's_sign": {"agree": 4, "disagree": 0, "too_close_to_tell": 2}, "on_each_pair's_order": {"agree": 12, "disagree": 0, "too_close_to_tell": 3}, "mean_difference": -0.0717, "mean_absolute_difference_as_percent_of_the_mean_size": 32.8, "mean_absolute_difference_in_changes_between_members_as_percent_of_their_mean_size": 23.5}, "optB88-vdW against rev-vdW-DF2": {"on_each_member's_sign": {"agree": 6, "disagree": 0}, "on_each_pair's_order": {"agree": 13, "disagree": 0, "too_close_to_tell": 2}, "mean_difference": 0.0267, "mean_absolute_difference_as_percent_of_the_mean_size": 12.2, "mean_absolute_difference_in_changes_between_members_as_percent_of_their_mean_size": 11.2}, "RPBE against rev-vdW-DF2": {"on_each_member's_sign": {"agree": 5, "disagree": 0, "too_close_to_tell": 1}, "on_each_pair's_order": {"agree": 12, "disagree": 0, "too_close_to_tell": 3}, "mean_difference": 0.055, "mean_absolute_difference_as_percent_of_the_mean_size": 35.9, "mean_absolute_difference_in_changes_between_members_as_percent_of_their_mean_size": 36.6}}}, {"quantity": "the barrier, as the rise from the reactants to the highest of them, the top and the products, in eV", "methods_and_checks": ["Plane-wave PAW DFT. rev-vdW-DF2 made the structures and vibrations, from starts that learned potentials proposed, and r²SCAN+rVV10, optB88-vdW and RPBE are single points on those structures. optB88-vdW is close kin to rev-vdW-DF2, so their agreement shows little, and RPBE has no dispersion, so it binds large fragments too weakly. A star marks what is adsorbed. Each fragment is alone in its cell on a clean face, where a film that grows is crowded and rough. Energies are electronic, with no zero-point energy unless they say so. Against 15 barriers of small molecules on Ru, Rh, Ir and NiAl, derived from measurements (three are those of functionals that match molecular beams, one of them RPBE), the mean absolute error was 0.41 eV (46% of the mean size) in rev-vdW-DF2, 0.50 (55%) in r²SCAN+rVV10, 0.35 (39%) in optB88-vdW and 0.16 (18%) in RPBE. On average rev-vdW-DF2 put the 7 from the gas 0.56 eV (77%) too low, the 5 splittings on the surface 0.29 eV (31%) too low and the 3 recombinations 0.28 eV (22%) too high. In rev-vdW-DF2, 29 differences between them of over 0.2 eV (0.87 on average) were 58% off, and 86% had the right sign. So rev-vdW-DF2 missed our pass mark (0.2 eV and 25%, with differences under 50% off and 85% right in sign). RPBE met it. Trends between faces are barely tested. No measured case had a halogen, a precursor or a large ligand, or was on Mo or a silicide."], "members": [{"member": "CoAl(110)", "rev-vdW-DF2": 0.9, "r²SCAN+rVV10": 0.91, "optB88-vdW": 0.94, "RPBE": 0.82}, {"member": "CoSi₂(111)", "rev-vdW-DF2": 0.5, "r²SCAN+rVV10": 0.52, "optB88-vdW": 0.54, "RPBE": 0.45}, {"member": "Ir(111)", "rev-vdW-DF2": 0.83, "r²SCAN+rVV10": 0.76, "optB88-vdW": 0.86, "RPBE": 0.87}, {"member": "IrAl(110)", "rev-vdW-DF2": 0.54, "r²SCAN+rVV10": 0.38, "optB88-vdW": 0.64, "RPBE": 0.54}, {"member": "Pt(111)", "rev-vdW-DF2": 0.83, "r²SCAN+rVV10": 0.81, "optB88-vdW": 0.83, "RPBE": 0.84}, {"member": "tetragonal MoSi₂(112)", "note": "CHNCH* moves distant atoms of the slab by up to 0.46 Å, so its energy may include a change of the face itself. The top moves distant atoms of the slab by up to 0.46 Å, so its energy may include a change of the face itself. ", "rev-vdW-DF2": 1.29, "r²SCAN+rVV10": 1.36, "optB88-vdW": 1.36, "RPBE": 1.55}], "agreement": {"margin": 0.05, "all methods but RPBE": {"on_each_member's_sign": {"agree": 6, "disagree": 0}, "on_each_pair's_order": {"agree": 13, "disagree": 1, "too_close_to_tell": 1}}, "all methods": {"on_each_member's_sign": {"agree": 6, "disagree": 0}, "on_each_pair's_order": {"agree": 11, "disagree": 1, "too_close_to_tell": 3}}, "r²SCAN+rVV10 against rev-vdW-DF2": {"on_each_member's_sign": {"agree": 6, "disagree": 0}, "on_each_pair's_order": {"agree": 13, "disagree": 0, "too_close_to_tell": 2}, "mean_difference": -0.025, "mean_absolute_difference_as_percent_of_the_mean_size": 7.2, "mean_absolute_difference_in_changes_between_members_as_percent_of_their_mean_size": 28.8}, "optB88-vdW against rev-vdW-DF2": {"on_each_member's_sign": {"agree": 6, "disagree": 0}, "on_each_pair's_order": {"agree": 13, "disagree": 0, "too_close_to_tell": 2}, "mean_difference": 0.0467, "mean_absolute_difference_as_percent_of_the_mean_size": 5.7, "mean_absolute_difference_in_changes_between_members_as_percent_of_their_mean_size": 12.3}, "RPBE against rev-vdW-DF2": {"on_each_member's_sign": {"agree": 6, "disagree": 0}, "on_each_pair's_order": {"agree": 11, "disagree": 0, "too_close_to_tell": 4}, "mean_difference": 0.03, "mean_absolute_difference_as_percent_of_the_mean_size": 9.0, "mean_absolute_difference_in_changes_between_members_as_percent_of_their_mean_size": 39.4}}}]}